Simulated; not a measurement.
{"formula": "Cs2NaBiCl6", "space_group": "Fm-3m", "property": "band gap", "method": {"name": "HSE06, without phonons or spin–orbit coupling, but for the values that name the coupling", "program": "dft", "known_error": "In our tests on 56 compounds of Tl, Pb or Bi, HSE06 without spin–orbit coupling missed the measured gap by 0.5 eV on average, and was usually too wide."}, "notes": ["The change that spin–orbit coupling makes to the gap is from HSE06 made self-consistent with it.", "In our tests on 16 gaps under 4 eV, HSE06 with the coupling was 0.2 eV narrower than measured on average, and it can be 1 eV narrower in an ionic crystal."], "values": {"band_gap_eV": 4.69, "gap_type": "indirect", "valence_top_at": "W", "conduction_bottom_at": "L", "least_direct_gap_eV": 4.87, "least_direct_gap_at": "L", "band_gap_with_spin_orbit_eV": 3.72, "least_direct_gap_with_spin_orbit_eV": 4.04}, "measured": ["The measured optical gap is 3.4 eV, below an exciton's absorption peak at 325 nm, at an unstated temperature, by optical absorption, on a film, taken here to be of the form with space group Fm-3m (Tran et al., Inorganic Chemistry, 2024).", "A measured optical gap includes the effect of vibrations, which usually narrow it, by as much as 1 eV in the widest gaps. The exciton's binding lowers it too, and only some calculations include that. It can lie above a calculated one where the gap is indirect or forbidden, or where it is read from a Tauc plot, which depends on the kind of transition that is assumed.", "Measured: optical gap 3.42 eV (UV-vis absorption).", "Measured: optical gap 3.1 eV (powder, diffuse reflectance)."], "structure": {"cell": {"a": 10.767}, "sites": [["Cs", "8c", 0.25, 0.25, 0.25], ["Na", "4a", 0, 0, 0], ["Bi", "4b", 0.5, 0.5, 0.5], ["Cl", "24e", 0.2502, 0, 0]], "relaxed_in": "r²SCAN+rVV10", "starting_structure": "a measured one from the Crystallography Open Database"}, "ground_state": {"method": "r²SCAN+rVV10", "program": "dft", "energy_above_hull_meV_per_atom": 0, "band_gap_eV": 4.18, "band_gap_with_spin_orbit_eV": 3.2, "magnetic_order": "none"}, "run_times": {"this_property": ["HSE06 single point with band energies (10 atoms, 16 k-points, bands at 2 k-points): 7 s on 16 vCPUs (AMD EPYC).", "HSE06+SOC single point with band energies (10 atoms, 16 k-points, bands at 2 k-points): 62 s on 16 vCPUs (AMD EPYC).", "Together these used 18 vCPU-minutes."]}}